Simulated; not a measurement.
{"formula": "InSb", "space_group": "F-43m", "property": "the optical frequencies, with the atoms that move in each", "method": {"name": "lattice dynamics at Γ, starting from the crystal as relaxed in r²SCAN", "program": "our DFT code", "run_in": "r²SCAN", "as_run": ["Our DFT code calculated the vibrations at Γ by perturbation theory in r²SCAN, for the relaxed crystal."], "in_general": "The harmonic frequencies at the zone centre of the primitive cell are calculated in the ground state's own method and magnetic order, for a metal or an insulator. They leave out the longitudinal shift, anharmonicity and the rest of the zone, so they can't show that a crystal is stable. Against 15 or more crystals' measurements, r²SCAN's and HSE06's highest frequency was typically 2 or 3% off, more if soft. Our DFT code gives the force constants, or VASP the forces on displaced atoms, from which our own scripts take them. The scripts impose the crystal's symmetry and the acoustic sum rule, and find the modes."}, "notes": ["Our DFT code calculated the vibrations at Γ by perturbation theory in r²SCAN, for the relaxed crystal."], "values": {"lowest_optical_vibration_at_Γ_in_cm⁻¹": 174, "highest_vibration_at_Γ_without_the_longitudinal_shift_in_cm⁻¹": 174}, "structure": {"cell": {"a": 6.556}, "sites": [["In", "4a", 0, 0, 0], ["Sb", "4c", 0.25, 0.25, 0.25]], "relaxed_in": "r²SCAN", "starting_structure": "a measured one from the Crystallography Open Database"}, "notes_on_the_results": {"notes": ["Optical vibrations at Γ in cm⁻¹: 174 (×3). Its kinetic energy is 51% In and 49% Sb.", "Each element's frequency in cm⁻¹, if one of its atoms moved in every primitive cell, all in step, with the other atoms held, as a root mean square over sites and directions: In 125 and Sb 121. The root mean square of all the frequencies at Γ, with the three acoustic ones as zero, is 123 cm⁻¹."]}, "run_times": {"this_calculation": ["Our DFT code, r²SCAN DFPT Γ-point phonons with their ground state (2 atoms, 14×14×14 k-mesh): 30 s on 16 vCPUs (Intel Xeon)."]}}